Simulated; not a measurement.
{"fragment": "CH3C(C)CCCH3", "formula": "C6H6", "face": "Ru(10-11)", "about": "Part of a network of reactions for the thermal atomic layer deposition of Ru on itself. The slab was cut from the crystal at rev-vdW-DF2's lattice (a = 2.711, c = 4.276 Å), and is 6.5 Å thick, with its lowest 50% of atoms held. In rev-vdW-DF2 its surface energy is 10% above that of the lowest face that was tried, (0001). In rev-vdW-DF2's tests of this slab with Cl, CO and an adatom, a finer k-mesh than the energies' moved an energy of adsorption by up to 0.02 eV (1.0%), a wider cell (where the site was the same) by 0.008 eV (0.4%), and more held layers by 0.09 eV (4.8%), where the percentages are of those energies' mean size.", "method": "Plane-wave PAW DFT. rev-vdW-DF2 made the structures and vibrations, from starts that learned potentials proposed, and r²SCAN+rVV10, optB88-vdW and RPBE are single points on those structures. optB88-vdW is close kin to rev-vdW-DF2, so their agreement shows little, and RPBE has no dispersion, so it binds large fragments too weakly. A star marks what is adsorbed. Each fragment is alone in its cell on a clean face, where a film that grows is crowded and rough. Energies are electronic, with no zero-point energy unless they say so. The slab is Ru56, with its lowest 28 atoms held, in a cell of 0.93 nm² by 22.5 Å, with a dipole correction. Its k-mesh is 2×2 shifted for structures and 3×3 for energies, which are extrapolated from a Gaussian smearing of 0.2 eV. Each energy had a search for lower electronic states. rev-vdW-DF2's also tested for a magnet, and the other methods have spin only where it found one. Free molecules and solids were relaxed in rev-vdW-DF2 too, in cells and meshes of their own, and each method has one cutoff for them and the slab. Atoms count as bonded within 1.22 times the sum of their covalent radii plus 0.1 Å, and hollows of different stacking aren't told apart. Wavenumbers are with the slab held still, so by the reduced mass the stretch of a bond to one of its atoms is too low, by up to about half where that atom is much the lighter.", "search": "The learned potential PET-MAD relaxed 112 starts, which were made by docking it at random sites. It then tried 96 changes to the lowest. Another learned potential relaxed 144 more starts. DFT relaxed 5 of the proposed structures.", "known_errors": ["Against 9 binding energies of H, O and small molecules on Ru, Rh and Ir, derived from measurements, the mean absolute error was 0.33 eV (29% of the mean size) in rev-vdW-DF2, 0.49 (43%) in r²SCAN+rVV10, 0.33 (29%) in optB88-vdW and 0.29 (25%) in RPBE. In rev-vdW-DF2, all of them were too strong. RPBE's error is mostly that of NH₃ and two alkanes, which it binds too weakly or not at all. In rev-vdW-DF2, 7 differences between them of over 0.2 eV (0.61 on average) were 25% off, and 100% had the right sign. So rev-vdW-DF2 missed our pass mark (0.2 eV and 25%, with differences under 50% off and 85% right in sign). Trends between faces are barely tested. No measured case had a halogen, a precursor or a large ligand, or was on Mo or a compound.", "A random 75 early fragments were searched again, about three times as hard and from another seed. In rev-vdW-DF2 that found a state over 0.1 eV lower (3% of a mean formation energy) in 6 of them, by at most 0.8 eV. The larger ones among them had had about 50 to 65 starts on PET-MAD, where later ones have 112."], "first_starts_that_became_something_else_on_PET-MAD": {"cyclo[C(CH3)CC(CH3)C]*": 1}, "formation_energy_eV": {"reaction": "6 CH4(g) → CH3C(C)CCCH3* + 9 H2(g)", "rev-vdW-DF2": 3.99, "r²SCAN+rVV10": 4.56, "optB88-vdW": 4.18, "RPBE": 6.06, "range": "2.07 eV, 44% of their mean size (0.57 eV without RPBE)", "signs": "agree"}, "in_rev-vdW-DF2": {"bonded": "C to 4 Ru; C to 1 Ru; C to 2 Ru (×2)", "bonds_to_the_slab_Å": {"C1–Ru(s)": [2.11, 2.13, 2.17, 2.18], "C2–Ru(s)": [2.25], "C7–Ru(s)": [2.1, 2.14], "C8–Ru(s)": [2.11, 2.12]}, "own_bonds_Å": {"C1–C2": 1.46, "C2–C3": 1.5, "C2–C7": 1.45, "C7–C8": 1.41, "C8–C9": 1.51}, "bader_charge_e": -0.98, "bader_charges_e": {"C1": -0.56, "C2": -0.03, "C3": 0.03, "C7": -0.31, "C8": -0.25, "C9": 0.04}, "work_function_eV": {"clean": 5.2, "with_it": 4.42}, "d_band_centre_of_the_bonded_atoms_when_clean_eV": -1.38, "largest_move_of_a_slab_atom_Å": 0.1, "wavenumbers_cm-1": "98 132 133 144 153 189 251 310 324 362 397 432 485 498 677 741 905 952 970 991 1039 1136 1236 1333 1340 1397 1410 1418 1420 1426 2911 2930 2960 2993 3012 3022", "poses_and_their_eV_above_it_on_the_structures_mesh": [["C to 4 Ru; C to 1 Ru; C to 2 Ru (×2)", 0.0], ["C to 4 Ru; C to 1 Ru; C to 2 Ru (×2)", 0.02], ["C to 4 Ru; C to 1 Ru; C to 2 Ru (×2)", 0.18], ["C to 3 Ru; C to 1 Ru; C to 2 Ru (×2)", 0.25]], "structure_Å": "C1 0.00 0.00 0.90; C2 0.45 -1.01 1.86; C3 1.18 -0.76 3.14; H4 1.87 -1.58 3.37; H5 0.45 -0.68 3.97; H6 1.74 0.19 3.09; C7 0.02 -2.28 1.32; C8 0.06 -3.68 1.50; C9 0.18 -4.36 2.84; H10 0.17 -5.45 2.73; H11 -0.65 -4.06 3.50; H12 1.13 -4.08 3.33; Ru(s) 1.25 -1.40 -0.21; Ru(s) 1.24 1.31 -0.24; Ru(s) -1.41 -1.42 0.04; Ru(s) -1.41 1.32 0.06; Ru(s) 1.23 -4.15 -0.20; Ru(s) -1.43 -4.16 0.10"}, "run_times": ["a search for a fragment's poses with the learned potential PET-MAD (68 atoms): 399 s on 16 vCPUs (AMD EPYC).", "relaxations with a learned potential, and not DFT (68 atoms): 28 s on one shared H100.", "rev-vdW-DF2 relaxation of a slab, 6 runs (56 to 68 atoms): 27 to 424 s each on 16 vCPUs (AMD EPYC, Intel Xeon).", "rev-vdW-DF2 single point on a slab, with a search for lower electronic states, 3 runs (56 to 68 atoms): 19 to 218 s each on 16 vCPUs (AMD EPYC).", "r²SCAN+rVV10 single point on a slab, with a search for lower electronic states, 2 runs (56 to 68 atoms): 134 to 437 s each on 16 vCPUs (AMD EPYC, Intel Xeon).", "optB88-vdW single point on a slab, with a search for lower electronic states, 2 runs (56 to 68 atoms): 45 to 79 s each on 16 vCPUs (AMD EPYC, Intel Xeon).", "RPBE single point on a slab, with a search for lower electronic states, 2 runs (56 to 68 atoms): 63 to 65 s each on 16 vCPUs (Intel Xeon).", "rev-vdW-DF2 force constants of an adsorbate by finite differences in the DFT code, 2 runs (68 atoms): 504 to 568 s each on 16 vCPUs (Intel Xeon)."]}